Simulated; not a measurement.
{"material": "amorphous Ti₀.₈Tb₀.₂O₁.₁₆N₀.₅ on GaN", "family": "amorphous insulators on GaN and silicon carbide", "design": {"channel": "GaN", "host": "Ti", "guest": "Tb", "share": 0.2, "nitrogen": 0.3}, "what": "one periodic stack of amorphous Ti₀.₈Tb₀.₂O₁.₁₆N₀.₅ and GaN(0001), with two interfaces", "formula": "Ga120Tb8Ti32H18N142O52", "method": "Quenched from the melt with the learned potential PET-MAD, and partly relaxed in r²SCAN (our DFT code) with the channel's inner planes held. The barriers use this stack's line-up, HSE06 edges for the channel, and dielectric-dependent PBE0 edges for the vibrating glass. The channel is two mirrored halves, whose backs are capped with hydrogen and face each other across a gap.", "check_against_measurements": {"summary": "Barriers for holes were compared with 18 photoemission values from three groups, mostly of simple oxides on GaN. A change of insulator within one group's values was 0.63 eV off, against 1.03 eV for predicting no change, but among the metal oxides alone it was hardly better than predicting no change. Barriers for electrons failed the same check (1.6 eV off, no better than no change), and oxynitrides, the interface's own dipole and the other properties are unchecked.", "properties": {"barrier for holes": {"bar": "missed, with an error in a change of 0.63 eV, where 0.5 was allowed and predicting no change gives 1.03", "least_change_taken_as_resolved": "0.65 eV"}}, "failed": {"barrier for electrons": "an error in a change of 1.63 eV, against a bar of 0.50 and 1.60 for predicting no change"}}, "known_limit": "Against 12 measured cases on GaN and SiC, ten of this method's conduction edges were within about 0.8 eV, as often high as low. MgO's was about 3 eV too low, and that of an oxide of Al and Ti 1.5 eV too high. So a change in the barrier for electrons between insulators was no better than predicting none. Where our DFT code holds a lanthanide's 4f shell in the core, it uses pslibrary's PAW files with an added f projector. That projector was set by agreement with VASP, so a repeat in VASP isn't wholly independent.", "caveats": ["The learned potential treated Tb as Y. DFT has Tb with its 4f shell in the core, so the edges leave out any 4f levels.", "By our own rule, a cell is partly crystallised if its cations' strongest Bragg peak is over half a perfect crystal's. Glassy ones have 0.15 to 0.4 of it, and some lie between.", "The hybrid's gaps of these glasses can miss those of real films by about 2 eV either way. Silica's is 9.9 eV against a measured 8.9 (Afanas'ev and Stesmans, 2000), and MgO's barriers on GaN are 2.3 eV for holes and 0.1 for electrons, against a measured 1.2 and 2.8 (Supardan and colleagues, 2019)."], "against_photoemission": "This very pair wasn't compared. In the check's TiO₂ on GaN, the insulator's conduction edge over the channel's valence edge is 0.53 eV above one group's measured value, and the barrier for holes is 0.34 eV above one group's measured value. Nitrogen moves the valence edge, and this design may miss by another amount.", "quench_ps": 13.8, "partly_crystallised": false, "strongest_bragg_peak_of_the_cations": 0.232, "barriers_ev": {"electrons": 0.447, "holes": -0.391}, "r2scan_gap_at_one_k_point_ev": 1.36, "largest_force_left_ev_angstrom": 0.132, "structure_from_learned_potential": {"lattice_angstrom": [[9.567, 5.524, 0.0], [-9.567, 5.524, 0.0], [0.0, 0.0, 44.599]], "sites_fractional": [["Ga", 0.9978, 0.5066, 0.6263], ["Ga", 0.1626, 0.8335, 0.6283], ["Ga", 0.9861, 0.9883, 0.6324], ["Ga", 0.1557, 0.3335, 0.6274], ["Ga", 0.3321, 0.6708, 0.6267], ["Ga", 0.3251, 0.1651, 0.6285], ["Ga", 0.4853, 0.4937, 0.6286], ["Ga", 0.6602, 0.8316, 0.6328], ["Ga", 0.5031, 0.0083, 0.6295], ["Ga", 0.6587, 0.3314, 0.6264], ["Ga", 0.8179, 0.6579, 0.6299], ["Ga", 0.8295, 0.1719, 0.6308], ["N", 0.1659, 0.6713, 0.6133], ["N", 0.3305, 0.0016, 0.6148], ["N", 0.1537, 0.1617, 0.6158], ["N", 0.3238, 0.4995, 0.614], ["N", 0.5016, 0.8387, 0.6148], ["N", 0.4899, 0.3304, 0.6135], ["N", 0.6546, 0.6636, 0.6155], ["N", 0.827, 0.0003, 0.6172], ["N", 0.666, 0.169, 0.6135], ["N", 0.8269, 0.4995, 0.6142], ["N", 0.99, 0.8249, 0.6158], ["N", 0.9931, 0.3357, 0.6139], ["Ga", 0.1671, 0.6678, 0.57], ["Ga", 0.3336, 0.0004, 0.5709], ["Ga", 0.1644, 0.1653, 0.5714], ["Ga", 0.3324, 0.4999, 0.5703], ["Ga", 0.5018, 0.8349, 0.5712], ["Ga", 0.4984, 0.3328, 0.5702], ["Ga", 0.6652, 0.667, 0.5714], ["Ga", 0.8324, 0.9998, 0.5724], ["Ga", 0.6668, 0.1664, 0.5704], ["Ga", 0.8325, 0.5005, 0.5704], ["Ga", 0.9986, 0.8324, 0.5714], ["Ga", 0.9985, 0.3329, 0.5704], ["N", 0.0, 0.5, 0.5565], ["N", 0.1667, 0.8333, 0.5565], ["N", 0.0, 0.0, 0.5565], ["N", 0.1667, 0.3333, 0.5565], ["N", 0.3333, 0.6667, 0.5565], ["N", 0.3333, 0.1667, 0.5565], ["N", 0.5, 0.5, 0.5565], ["N", 0.6667, 0.8333, 0.5565], ["N", 0.5, 0.0, 0.5565], ["N", 0.6667, 0.3333, 0.5565], ["N", 0.8333, 0.6667, 0.5565], ["N", 0.8333, 0.1667, 0.5565], ["Ga", 0.0, 0.5, 0.5126], ["Ga", 0.1667, 0.8333, 0.5126], ["Ga", 0.0, 0.0, 0.5126], ["Ga", 0.1667, 0.3333, 0.5126], ["Ga", 0.3333, 0.6667, 0.5126], ["Ga", 0.3333, 0.1667, 0.5126], ["Ga", 0.5, 0.5, 0.5126], ["Ga", 0.6667, 0.8333, 0.5126], ["Ga", 0.5, 0.0, 0.5126], ["Ga", 0.6667, 0.3333, 0.5126], ["Ga", 0.8333, 0.6667, 0.5126], ["Ga", 0.8333, 0.1667, 0.5126], ["N", 0.1667, 0.6667, 0.4983], ["N", 0.3333, 1.0, 0.4983], ["N", 0.1667, 0.1667, 0.4983], ["N", 0.3333, 0.5, 0.4983], ["N", 0.5, 0.8333, 0.4983], ["N", 0.5, 0.3333, 0.4983], ["N", 0.6667, 0.6667, 0.4983], ["N", 0.8333, 1.0, 0.4983], ["N", 0.6667, 0.1667, 0.4983], ["N", 0.8333, 0.5, 0.4983], ["N", 0.0, 0.8333, 0.4983], ["N", 1.0, 0.3333, 0.4983], ["Ga", 0.1667, 0.6667, 0.4544], ["Ga", 0.3333, 1.0, 0.4544], ["Ga", 0.1667, 0.1667, 0.4544], ["Ga", 0.3333, 0.5, 0.4544], ["Ga", 0.5, 0.8333, 0.4544], ["Ga", 0.5, 0.3333, 0.4544], ["Ga", 0.6667, 0.6667, 0.4544], ["Ga", 0.8333, 1.0, 0.4544], ["Ga", 0.6667, 0.1667, 0.4544], ["Ga", 0.8333, 0.5, 0.4544], ["Ga", 0.0, 0.8333, 0.4544], ["Ga", 1.0, 0.3333, 0.4544], ["N", 0.0, 0.5, 0.4401], ["N", 0.1667, 0.8333, 0.4401], ["N", 0.0, 0.0, 0.4401], ["N", 0.1667, 0.3333, 0.4401], ["N", 0.3333, 0.6667, 0.4401], ["N", 0.3333, 0.1667, 0.4401], ["N", 0.5, 0.5, 0.4401], ["N", 0.6667, 0.8333, 0.4401], ["N", 0.5, 0.0, 0.4401], ["N", 0.6667, 0.3333, 0.4401], ["N", 0.8333, 0.6667, 0.4401], ["N", 0.8333, 0.1667, 0.4401], ["Ga", 0.0, 0.5, 0.3962], ["Ga", 0.1667, 0.8333, 0.3962], ["Ga", 0.0, 0.0, 0.3962], ["Ga", 0.1667, 0.3333, 0.3962], ["Ga", 0.3333, 0.6667, 0.3962], ["Ga", 0.3333, 0.1667, 0.3962], ["Ga", 0.5, 0.5, 0.3962], ["Ga", 0.6667, 0.8333, 0.3962], ["Ga", 0.5, 0.0, 0.3962], ["Ga", 0.6667, 0.3333, 0.3962], ["Ga", 0.8333, 0.6667, 0.3962], ["Ga", 0.8333, 0.1667, 0.3962], ["N", 0.1667, 0.6667, 0.3818], ["N", 0.3333, 1.0, 0.3818], ["N", 0.1667, 0.1667, 0.3818], ["N", 0.3333, 0.5, 0.3818], ["N", 0.5, 0.8333, 0.3818], ["N", 0.5, 0.3333, 0.3818], ["N", 0.6667, 0.6667, 0.3818], ["N", 0.8333, 1.0, 0.3818], ["N", 0.6667, 0.1667, 0.3818], ["N", 0.8333, 0.5, 0.3818], ["N", 0.0, 0.8333, 0.3818], ["N", 1.0, 0.3333, 0.3818], ["H", 0.3333, 1.0, 0.3589], ["H", 0.1667, 0.1667, 0.3589], ["H", 0.3333, 0.5, 0.3589], ["H", 0.5, 0.8333, 0.3589], ["H", 0.6667, 0.6667, 0.3589], ["H", 0.6667, 0.1667, 0.3589], ["H", 0.8333, 0.5, 0.3589], ["H", 0.0, 0.8333, 0.3589], ["H", 1.0, 0.3333, 0.3589], ["Ga", 0.0051, 0.5079, 0.9995], ["Ga", 0.1682, 0.8339, 0.9984], ["Ga", 0.0018, 0.001, 0.0028], ["Ga", 0.1696, 0.3381, 0.0072], ["Ga", 0.3346, 0.6707, 0.9986], ["Ga", 0.3421, 0.1701, 0.0065], ["Ga", 0.4981, 0.4995, 0.9964], ["Ga", 0.6735, 0.8361, 0.0001], ["Ga", 0.5062, 1.0, 0.9991], ["Ga", 0.6618, 0.3292, 0.0024], ["Ga", 0.8375, 0.6664, 0.9983], ["Ga", 0.8312, 0.1707, 0.9985], ["N", 0.1698, 0.6706, 0.0154], ["N", 0.3376, 0.0009, 0.0136], ["N", 0.1721, 0.1702, 0.0144], ["N", 0.337, 0.5038, 0.0141], ["N", 0.5052, 0.8337, 0.0142], ["N", 0.5, 0.3408, 0.016], ["N", 0.6674, 0.6635, 0.0124], ["N", 0.8364, 0.0069, 0.0145], ["N", 0.667, 0.1658, 0.0162], ["N", 0.8318, 0.4982, 0.0133], ["N", 0.0018, 0.8323, 0.0147], ["N", 0.0015, 0.3368, 0.0134], ["Ga", 0.1675, 0.6673, 0.0582], ["Ga", 0.334, 0.9978, 0.0585], ["Ga", 0.1665, 0.1661, 0.0599], ["Ga", 0.3365, 0.5032, 0.0585], ["Ga", 0.5008, 0.8335, 0.0578], ["Ga", 0.5014, 0.3362, 0.0594], ["Ga", 0.6669, 0.6659, 0.0572], ["Ga", 0.8324, 0.001, 0.0583], ["Ga", 0.6664, 0.1657, 0.0588], ["Ga", 0.8335, 0.5005, 0.0578], ["Ga", 0.0002, 0.8316, 0.0582], ["Ga", 0.9978, 0.3337, 0.0585], ["N", 0.0, 0.5, 0.0726], ["N", 0.1667, 0.8333, 0.0726], ["N", 0.0, 0.0, 0.0726], ["N", 0.1667, 0.3333, 0.0726], ["N", 0.3333, 0.6667, 0.0726], ["N", 0.3333, 0.1667, 0.0726], ["N", 0.5, 0.5, 0.0726], ["N", 0.6667, 0.8333, 0.0726], ["N", 0.5, 0.0, 0.0726], ["N", 0.6667, 0.3333, 0.0726], ["N", 0.8333, 0.6667, 0.0726], ["N", 0.8333, 0.1667, 0.0726], ["Ga", 0.0, 0.5, 0.1165], ["Ga", 0.1667, 0.8333, 0.1165], ["Ga", 0.0, 0.0, 0.1165], ["Ga", 0.1667, 0.3333, 0.1165], ["Ga", 0.3333, 0.6667, 0.1165], ["Ga", 0.3333, 0.1667, 0.1165], ["Ga", 0.5, 0.5, 0.1165], ["Ga", 0.6667, 0.8333, 0.1165], ["Ga", 0.5, 0.0, 0.1165], ["Ga", 0.6667, 0.3333, 0.1165], ["Ga", 0.8333, 0.6667, 0.1165], ["Ga", 0.8333, 0.1667, 0.1165], ["N", 0.1667, 0.6667, 0.1308], ["N", 0.3333, 1.0, 0.1308], ["N", 0.1667, 0.1667, 0.1308], ["N", 0.3333, 0.5, 0.1308], ["N", 0.5, 0.8333, 0.1308], ["N", 0.5, 0.3333, 0.1308], ["N", 0.6667, 0.6667, 0.1308], ["N", 0.8333, 1.0, 0.1308], ["N", 0.6667, 0.1667, 0.1308], ["N", 0.8333, 0.5, 0.1308], ["N", 0.0, 0.8333, 0.1308], ["N", 1.0, 0.3333, 0.1308], ["Ga", 0.1667, 0.6667, 0.1747], ["Ga", 0.3333, 1.0, 0.1747], ["Ga", 0.1667, 0.1667, 0.1747], ["Ga", 0.3333, 0.5, 0.1747], ["Ga", 0.5, 0.8333, 0.1747], ["Ga", 0.5, 0.3333, 0.1747], ["Ga", 0.6667, 0.6667, 0.1747], ["Ga", 0.8333, 1.0, 0.1747], ["Ga", 0.6667, 0.1667, 0.1747], ["Ga", 0.8333, 0.5, 0.1747], ["Ga", 0.0, 0.8333, 0.1747], ["Ga", 1.0, 0.3333, 0.1747], ["N", 0.0, 0.5, 0.1891], ["N", 0.1667, 0.8333, 0.1891], ["N", 0.0, 0.0, 0.1891], ["N", 0.1667, 0.3333, 0.1891], ["N", 0.3333, 0.6667, 0.1891], ["N", 0.3333, 0.1667, 0.1891], ["N", 0.5, 0.5, 0.1891], ["N", 0.6667, 0.8333, 0.1891], ["N", 0.5, 0.0, 0.1891], ["N", 0.6667, 0.3333, 0.1891], ["N", 0.8333, 0.6667, 0.1891], ["N", 0.8333, 0.1667, 0.1891], ["Ga", 0.0, 0.5, 0.2329], ["Ga", 0.1667, 0.8333, 0.2329], ["Ga", 0.0, 0.0, 0.2329], ["Ga", 0.1667, 0.3333, 0.2329], ["Ga", 0.3333, 0.6667, 0.2329], ["Ga", 0.3333, 0.1667, 0.2329], ["Ga", 0.5, 0.5, 0.2329], ["Ga", 0.6667, 0.8333, 0.2329], ["Ga", 0.5, 0.0, 0.2329], ["Ga", 0.6667, 0.3333, 0.2329], ["Ga", 0.8333, 0.6667, 0.2329], ["Ga", 0.8333, 0.1667, 0.2329], ["N", 0.1667, 0.6667, 0.2473], ["N", 0.3333, 1.0, 0.2473], ["N", 0.1667, 0.1667, 0.2473], ["N", 0.3333, 0.5, 0.2473], ["N", 0.5, 0.8333, 0.2473], ["N", 0.5, 0.3333, 0.2473], ["N", 0.6667, 0.6667, 0.2473], ["N", 0.8333, 1.0, 0.2473], ["N", 0.6667, 0.1667, 0.2473], ["N", 0.8333, 0.5, 0.2473], ["N", 0.0, 0.8333, 0.2473], ["N", 1.0, 0.3333, 0.2473], ["H", 0.3333, 1.0, 0.2702], ["H", 0.1667, 0.1667, 0.2702], ["H", 0.3333, 0.5, 0.2702], ["H", 0.5, 0.8333, 0.2702], ["H", 0.6667, 0.6667, 0.2702], ["H", 0.6667, 0.1667, 0.2702], ["H", 0.8333, 0.5, 0.2702], ["H", 0.0, 0.8333, 0.2702], ["H", 1.0, 0.3333, 0.2702], ["N", 0.1086, 0.4856, 0.7247], ["N", 0.6817, 0.5466, 0.8362], ["Tb", 0.7442, 0.1126, 0.7766], ["O", 0.542, 0.0027, 0.9583], ["O", 0.111, 0.7558, 0.8545], ["Ti", 0.8112, 0.9656, 0.8645], ["O", 0.0076, 0.0002, 0.9623], ["Ti", 0.3867, 0.825, 0.7624], ["O", 0.7027, 0.9312, 0.8952], ["N", 0.4329, 0.4408, 0.6702], ["N", 0.2011, 0.7669, 0.7745], ["O", 0.6449, 0.2357, 0.7835], ["O", 0.9548, 0.2185, 0.7497], ["O", 0.5733, 0.3136, 0.7213], ["Tb", 0.8832, 0.069, 0.7052], ["O", 0.2396, 0.3459, 0.9039], ["O", 0.6702, 0.8146, 0.6749], ["O", 0.1162, 0.1371, 0.7128], ["N", 0.9613, 0.9328, 0.6744], ["O", 0.8967, 0.2969, 0.803], ["Ti", 0.568, 0.5957, 0.7656], ["O", 0.4232, 0.0197, 0.7553], ["Ti", 0.2151, 0.7162, 0.9376], ["N", 0.0509, 0.9885, 0.7681], ["N", 0.5612, 0.1543, 0.9013], ["O", 0.1714, 0.4195, 0.7841], ["Tb", 0.5359, 0.8263, 0.9301], ["N", 0.8888, 0.6929, 0.7289], ["Ti", 0.4892, 0.4345, 0.8395], ["Ti", 0.4243, 0.4552, 0.9161], ["N", 0.0784, 0.4175, 0.8583], ["Ti", 0.9171, 0.5673, 0.9274], ["O", 0.9576, 0.155, 0.8681], ["O", 0.6486, 0.7997, 0.8413], ["N", 0.8365, 0.208, 0.6733], ["Tb", 0.7827, 0.4409, 0.8072], ["O", 0.6622, 0.477, 0.7692], ["Ti", 0.0877, 0.7431, 0.8106], ["O", 0.021, 0.5575, 0.9599], ["O", 0.4625, 0.9728, 0.8485], ["O", 0.2441, 0.0199, 0.8744], ["Ti", 0.762, 0.7298, 0.8247], ["Ti", 0.9863, 0.5573, 0.8671], ["O", 0.8021, 0.8802, 0.7312], ["O", 0.6285, 0.3193, 0.667], ["Ti", 0.6521, 0.1869, 0.9423], ["Ti", 0.8956, 0.8246, 0.7607], ["N", 0.8888, 0.6386, 0.8891], ["Ti", 0.6545, 0.336, 0.8869], ["Tb", 0.3884, 0.6072, 0.7108], ["O", 0.1825, 0.195, 0.8361], ["N", 0.7984, 0.3601, 0.8577], ["Ti", 0.3989, 0.9914, 0.8851], ["Ti", 0.3409, 0.5573, 0.8011], ["Ti", 0.2558, 0.2969, 0.6896], ["Ti", 0.9841, 0.4003, 0.6909], ["O", 0.0237, 0.5424, 0.6673], ["Ti", 0.7583, 0.7432, 0.6996], ["Ti", 0.3621, 0.8617, 0.6839], ["Ti", 0.1516, 0.3016, 0.867], ["Ti", 0.8939, 0.2683, 0.8444], ["Ti", 0.279, 0.1071, 0.8374], ["O", 0.1764, 0.9255, 0.7256], ["Ti", 0.5844, 0.444, 0.6883], ["N", 0.3377, 0.1831, 0.773], ["O", 0.5515, 0.9211, 0.7895], ["O", 0.3524, 0.7005, 0.6678], ["O", 0.8607, 0.6872, 0.9553], ["O", 0.4591, 0.6246, 0.9041], ["O", 0.9176, 0.5001, 0.7621], ["N", 0.3488, 0.7898, 0.7217], ["O", 0.2804, 0.1487, 0.6705], ["O", 0.1866, 0.8443, 0.9578], ["Tb", 0.0994, 0.6938, 0.7279], ["N", 0.4282, 0.6581, 0.7641], ["O", 0.3073, 0.3851, 0.7252], ["O", 0.9467, 0.9148, 0.9053], ["O", 0.7453, 0.0573, 0.8339], ["O", 0.7108, 0.8389, 0.9587], ["O", 0.5286, 0.4098, 0.8896], ["O", 0.4624, 0.2546, 0.8381], ["O", 0.4635, 0.4632, 0.956], ["O", 0.7479, 0.6044, 0.6703], ["O", 0.1911, 0.8546, 0.6707], ["O", 0.3418, 0.4675, 0.8507], ["Ti", 0.1346, 0.9898, 0.6911], ["O", 0.8135, 0.2092, 0.9593], ["Ti", 0.5047, 0.2118, 0.7583], ["Ti", 0.2279, 0.9862, 0.7684], ["N", 0.5199, 0.0254, 0.6726], ["O", 0.3755, 0.7103, 0.8277], ["O", 0.717, 0.7548, 0.7833], ["O", 0.2117, 0.9529, 0.812], ["N", 0.9093, 0.8669, 0.848], ["Ti", 0.0038, 0.8274, 0.8766], ["Tb", 0.1718, 0.2308, 0.7613], ["Tb", 0.2929, 0.6231, 0.8747], ["O", 0.1352, 0.341, 0.6705], ["O", 0.6964, 0.1029, 0.7263], ["O", 0.9185, 0.7224, 0.7974], ["N", 0.3362, 0.6788, 0.9574], ["N", 0.4568, 0.4832, 0.7984], ["N", 0.0818, 0.5859, 0.9042], ["Ti", 0.7774, 0.4998, 0.7373], ["O", 0.5805, 0.266, 0.9655], ["Ti", 0.0239, 0.4048, 0.7613], ["O", 0.7651, 0.3895, 0.9216], ["Ti", 0.6718, 0.1893, 0.6936], ["Ti", 0.5487, 0.892, 0.8293], ["Ti", 0.8775, 0.8595, 0.9422], ["N", 0.6028, 0.5892, 0.7201], ["N", 0.3514, 0.8271, 0.9043], ["O", 0.007, 0.5614, 0.8208], ["O", 0.8293, 0.3939, 0.7098]]}, "structure_after_r2scan": {"lattice_angstrom": [[9.567, 5.524, 0.0], [-9.567, 5.524, 0.0], [0.0, 0.0, 44.599]], "sites_fractional": [["Ga", 0.0021, 0.5052, 0.6265], ["Ga", 0.1668, 0.8312, 0.6288], ["Ga", 0.9907, 0.9862, 0.633], ["Ga", 0.1596, 0.3308, 0.6282], ["Ga", 0.3353, 0.6684, 0.6272], ["Ga", 0.3289, 0.1628, 0.6286], ["Ga", 0.4888, 0.4913, 0.6295], ["Ga", 0.6641, 0.8297, 0.6331], ["Ga", 0.5066, 0.0063, 0.63], ["Ga", 0.6623, 0.3294, 0.6267], ["Ga", 0.8217, 0.6564, 0.6304], ["Ga", 0.8334, 0.1701, 0.6311], ["N", 0.1699, 0.6697, 0.6133], ["N", 0.334, 0.9996, 0.6148], ["N", 0.1579, 0.1602, 0.616], ["N", 0.3271, 0.4971, 0.6145], ["N", 0.5047, 0.8367, 0.6151], ["N", 0.4937, 0.3288, 0.6137], ["N", 0.6582, 0.6618, 0.6158], ["N", 0.8308, 0.9982, 0.6174], ["N", 0.6693, 0.1672, 0.6137], ["N", 0.8308, 0.4981, 0.6145], ["N", 0.994, 0.8232, 0.616], ["N", 0.9975, 0.3344, 0.6142], ["Ga", 0.1676, 0.6678, 0.5701], ["Ga", 0.3341, 0.0002, 0.5711], ["Ga", 0.1648, 0.1651, 0.5716], ["Ga", 0.3327, 0.4996, 0.5707], ["Ga", 0.5022, 0.8348, 0.5715], ["Ga", 0.4988, 0.3328, 0.5705], ["Ga", 0.6654, 0.6667, 0.5718], ["Ga", 0.8329, 0.9995, 0.5726], ["Ga", 0.6672, 0.1662, 0.5706], ["Ga", 0.8329, 0.5004, 0.5707], ["Ga", 0.999, 0.8321, 0.5717], ["Ga", 0.9992, 0.3328, 0.5707], ["N", 0.0, 0.5, 0.5565], ["N", 0.1667, 0.8333, 0.5565], ["N", 0.0, 0.0, 0.5565], ["N", 0.1667, 0.3333, 0.5565], ["N", 0.3333, 0.6667, 0.5565], ["N", 0.3333, 0.1667, 0.5565], ["N", 0.5, 0.5, 0.5565], ["N", 0.6667, 0.8333, 0.5565], ["N", 0.5, 0.0, 0.5565], ["N", 0.6667, 0.3333, 0.5565], ["N", 0.8333, 0.6667, 0.5565], ["N", 0.8333, 0.1667, 0.5565], ["Ga", 0.0, 0.5, 0.5126], ["Ga", 0.1667, 0.8333, 0.5126], ["Ga", 0.0, 0.0, 0.5126], ["Ga", 0.1667, 0.3333, 0.5126], ["Ga", 0.3333, 0.6667, 0.5126], ["Ga", 0.3333, 0.1667, 0.5126], ["Ga", 0.5, 0.5, 0.5126], ["Ga", 0.6667, 0.8333, 0.5126], ["Ga", 0.5, 0.0, 0.5126], ["Ga", 0.6667, 0.3333, 0.5126], ["Ga", 0.8333, 0.6667, 0.5126], ["Ga", 0.8333, 0.1667, 0.5126], ["N", 0.1667, 0.6667, 0.4983], ["N", 0.3333, 1.0, 0.4983], ["N", 0.1667, 0.1667, 0.4983], ["N", 0.3333, 0.5, 0.4983], ["N", 0.5, 0.8333, 0.4983], ["N", 0.5, 0.3333, 0.4983], ["N", 0.6667, 0.6667, 0.4983], ["N", 0.8333, 1.0, 0.4983], ["N", 0.6667, 0.1667, 0.4983], ["N", 0.8333, 0.5, 0.4983], ["N", 0.0, 0.8333, 0.4983], ["N", 1.0, 0.3333, 0.4983], ["Ga", 0.1667, 0.6667, 0.4544], ["Ga", 0.3333, 1.0, 0.4544], ["Ga", 0.1667, 0.1667, 0.4544], ["Ga", 0.3333, 0.5, 0.4544], ["Ga", 0.5, 0.8333, 0.4544], ["Ga", 0.5, 0.3333, 0.4544], ["Ga", 0.6667, 0.6667, 0.4544], ["Ga", 0.8333, 1.0, 0.4544], ["Ga", 0.6667, 0.1667, 0.4544], ["Ga", 0.8333, 0.5, 0.4544], ["Ga", 0.0, 0.8333, 0.4544], ["Ga", 1.0, 0.3333, 0.4544], ["N", 0.0, 0.5, 0.4401], ["N", 0.1667, 0.8333, 0.4401], ["N", 0.0, 0.0, 0.4401], ["N", 0.1667, 0.3333, 0.4401], ["N", 0.3333, 0.6667, 0.4401], ["N", 0.3333, 0.1667, 0.4401], ["N", 0.5, 0.5, 0.4401], ["N", 0.6667, 0.8333, 0.4401], ["N", 0.5, 0.0, 0.4401], ["N", 0.6667, 0.3333, 0.4401], ["N", 0.8333, 0.6667, 0.4401], ["N", 0.8333, 0.1667, 0.4401], ["Ga", 0.0, 0.5, 0.3962], ["Ga", 0.1667, 0.8333, 0.3962], ["Ga", 0.0, 0.0, 0.3962], ["Ga", 0.1667, 0.3333, 0.3962], ["Ga", 0.3333, 0.6667, 0.3962], ["Ga", 0.3333, 0.1667, 0.3962], ["Ga", 0.5, 0.5, 0.3962], ["Ga", 0.6667, 0.8333, 0.3962], ["Ga", 0.5, 0.0, 0.3962], ["Ga", 0.6667, 0.3333, 0.3962], ["Ga", 0.8333, 0.6667, 0.3962], ["Ga", 0.8333, 0.1667, 0.3962], ["N", 0.1667, 0.6667, 0.3818], ["N", 0.3333, 1.0, 0.3818], ["N", 0.1667, 0.1667, 0.3818], ["N", 0.3333, 0.5, 0.3818], ["N", 0.5, 0.8333, 0.3818], ["N", 0.5, 0.3333, 0.3818], ["N", 0.6667, 0.6667, 0.3818], ["N", 0.8333, 1.0, 0.3818], ["N", 0.6667, 0.1667, 0.3818], ["N", 0.8333, 0.5, 0.3818], ["N", 0.0, 0.8333, 0.3818], ["N", 1.0, 0.3333, 0.3818], ["H", 0.3333, 1.0, 0.3589], ["H", 0.1667, 0.1667, 0.3589], ["H", 0.3333, 0.5, 0.3589], ["H", 0.5, 0.8333, 0.3589], ["H", 0.6667, 0.6667, 0.3589], ["H", 0.6667, 0.1667, 0.3589], ["H", 0.8333, 0.5, 0.3589], ["H", 0.0, 0.8333, 0.3589], ["H", 1.0, 0.3333, 0.3589], ["Ga", 0.0053, 0.509, 0.9987], ["Ga", 0.1701, 0.8344, 0.9985], ["Ga", 0.9988, 0.0005, 0.0003], ["Ga", 0.1705, 0.338, 0.0059], ["Ga", 0.3367, 0.6715, 0.9981], ["Ga", 0.3435, 0.1708, 0.005], ["Ga", 0.4997, 0.5, 0.9963], ["Ga", 0.6732, 0.834, 0.0005], ["Ga", 0.5084, 0.0005, 0.999], ["Ga", 0.6617, 0.3294, 0.0019], ["Ga", 0.8367, 0.6685, 0.9959], ["Ga", 0.8326, 0.1712, 0.9984], ["N", 0.1709, 0.6706, 0.0152], ["N", 0.3398, 0.0024, 0.0136], ["N", 0.1713, 0.1684, 0.0133], ["N", 0.3376, 0.5034, 0.0139], ["N", 0.5058, 0.834, 0.0145], ["N", 0.5002, 0.3405, 0.016], ["N", 0.6684, 0.6621, 0.013], ["N", 0.8364, 0.007, 0.0145], ["N", 0.6686, 0.167, 0.0161], ["N", 0.8324, 0.5004, 0.0125], ["N", 0.0018, 0.8341, 0.0133], ["N", 0.0031, 0.3383, 0.0132], ["Ga", 0.1677, 0.6672, 0.0579], ["Ga", 0.3344, 0.9983, 0.0581], ["Ga", 0.1663, 0.1655, 0.059], ["Ga", 0.3364, 0.5031, 0.0581], ["Ga", 0.5008, 0.8335, 0.0577], ["Ga", 0.5012, 0.3361, 0.0591], ["Ga", 0.6673, 0.6654, 0.057], ["Ga", 0.8326, 0.001, 0.0579], ["Ga", 0.6665, 0.1658, 0.0586], ["Ga", 0.8334, 0.5011, 0.0571], ["Ga", 0.9997, 0.832, 0.0572], ["Ga", 0.9982, 0.334, 0.0581], ["N", 0.0, 0.5, 0.0726], ["N", 0.1667, 0.8333, 0.0726], ["N", 0.0, 0.0, 0.0726], ["N", 0.1667, 0.3333, 0.0726], ["N", 0.3333, 0.6667, 0.0726], ["N", 0.3333, 0.1667, 0.0726], ["N", 0.5, 0.5, 0.0726], ["N", 0.6667, 0.8333, 0.0726], ["N", 0.5, 0.0, 0.0726], ["N", 0.6667, 0.3333, 0.0726], ["N", 0.8333, 0.6667, 0.0726], ["N", 0.8333, 0.1667, 0.0726], ["Ga", 0.0, 0.5, 0.1165], ["Ga", 0.1667, 0.8333, 0.1165], ["Ga", 0.0, 0.0, 0.1165], ["Ga", 0.1667, 0.3333, 0.1165], ["Ga", 0.3333, 0.6667, 0.1165], ["Ga", 0.3333, 0.1667, 0.1165], ["Ga", 0.5, 0.5, 0.1165], ["Ga", 0.6667, 0.8333, 0.1165], ["Ga", 0.5, 0.0, 0.1165], ["Ga", 0.6667, 0.3333, 0.1165], ["Ga", 0.8333, 0.6667, 0.1165], ["Ga", 0.8333, 0.1667, 0.1165], ["N", 0.1667, 0.6667, 0.1308], ["N", 0.3333, 1.0, 0.1308], ["N", 0.1667, 0.1667, 0.1308], ["N", 0.3333, 0.5, 0.1308], ["N", 0.5, 0.8333, 0.1308], ["N", 0.5, 0.3333, 0.1308], ["N", 0.6667, 0.6667, 0.1308], ["N", 0.8333, 1.0, 0.1308], ["N", 0.6667, 0.1667, 0.1308], ["N", 0.8333, 0.5, 0.1308], ["N", 0.0, 0.8333, 0.1308], ["N", 1.0, 0.3333, 0.1308], ["Ga", 0.1667, 0.6667, 0.1747], ["Ga", 0.3333, 1.0, 0.1747], ["Ga", 0.1667, 0.1667, 0.1747], ["Ga", 0.3333, 0.5, 0.1747], ["Ga", 0.5, 0.8333, 0.1747], ["Ga", 0.5, 0.3333, 0.1747], ["Ga", 0.6667, 0.6667, 0.1747], ["Ga", 0.8333, 1.0, 0.1747], ["Ga", 0.6667, 0.1667, 0.1747], ["Ga", 0.8333, 0.5, 0.1747], ["Ga", 0.0, 0.8333, 0.1747], ["Ga", 1.0, 0.3333, 0.1747], ["N", 0.0, 0.5, 0.1891], ["N", 0.1667, 0.8333, 0.1891], ["N", 0.0, 0.0, 0.1891], ["N", 0.1667, 0.3333, 0.1891], ["N", 0.3333, 0.6667, 0.1891], ["N", 0.3333, 0.1667, 0.1891], ["N", 0.5, 0.5, 0.1891], ["N", 0.6667, 0.8333, 0.1891], ["N", 0.5, 0.0, 0.1891], ["N", 0.6667, 0.3333, 0.1891], ["N", 0.8333, 0.6667, 0.1891], ["N", 0.8333, 0.1667, 0.1891], ["Ga", 0.0, 0.5, 0.2329], ["Ga", 0.1667, 0.8333, 0.2329], ["Ga", 0.0, 0.0, 0.2329], ["Ga", 0.1667, 0.3333, 0.2329], ["Ga", 0.3333, 0.6667, 0.2329], ["Ga", 0.3333, 0.1667, 0.2329], ["Ga", 0.5, 0.5, 0.2329], ["Ga", 0.6667, 0.8333, 0.2329], ["Ga", 0.5, 0.0, 0.2329], ["Ga", 0.6667, 0.3333, 0.2329], ["Ga", 0.8333, 0.6667, 0.2329], ["Ga", 0.8333, 0.1667, 0.2329], ["N", 0.1667, 0.6667, 0.2473], ["N", 0.3333, 1.0, 0.2473], ["N", 0.1667, 0.1667, 0.2473], ["N", 0.3333, 0.5, 0.2473], ["N", 0.5, 0.8333, 0.2473], ["N", 0.5, 0.3333, 0.2473], ["N", 0.6667, 0.6667, 0.2473], ["N", 0.8333, 1.0, 0.2473], ["N", 0.6667, 0.1667, 0.2473], ["N", 0.8333, 0.5, 0.2473], ["N", 0.0, 0.8333, 0.2473], ["N", 1.0, 0.3333, 0.2473], ["H", 0.3333, 1.0, 0.2702], ["H", 0.1667, 0.1667, 0.2702], ["H", 0.3333, 0.5, 0.2702], ["H", 0.5, 0.8333, 0.2702], ["H", 0.6667, 0.6667, 0.2702], ["H", 0.6667, 0.1667, 0.2702], ["H", 0.8333, 0.5, 0.2702], ["H", 0.0, 0.8333, 0.2702], ["H", 1.0, 0.3333, 0.2702], ["N", 0.1183, 0.4756, 0.7247], ["N", 0.6916, 0.5431, 0.8367], ["Tb", 0.753, 0.1026, 0.7767], ["O", 0.5503, 0.0029, 0.9587], ["O", 0.1334, 0.7437, 0.8545], ["Ti", 0.8303, 0.9575, 0.8656], ["O", 0.9849, 0.008, 0.9599], ["Ti", 0.3955, 0.8136, 0.7632], ["O", 0.7724, 0.9058, 0.9048], ["N", 0.4401, 0.4376, 0.6711], ["N", 0.208, 0.755, 0.7742], ["O", 0.652, 0.2256, 0.7837], ["O", 0.9654, 0.2083, 0.7501], ["O", 0.585, 0.3087, 0.722], ["Tb", 0.8962, 0.0666, 0.7064], ["O", 0.2538, 0.3551, 0.9026], ["O", 0.6794, 0.8128, 0.6751], ["O", 0.1283, 0.1297, 0.7139], ["N", 0.9708, 0.9299, 0.675], ["O", 0.9023, 0.2863, 0.8036], ["Ti", 0.5773, 0.5906, 0.767], ["O", 0.4325, 0.0081, 0.7554], ["Ti", 0.2206, 0.7157, 0.9381], ["N", 0.0605, 0.9784, 0.7683], ["N", 0.5741, 0.1503, 0.9012], ["O", 0.1773, 0.413, 0.7849], ["Tb", 0.5464, 0.8251, 0.9305], ["N", 0.8971, 0.6886, 0.73], ["Ti", 0.5, 0.429, 0.8393], ["Ti", 0.4369, 0.4571, 0.9157], ["N", 0.0882, 0.4093, 0.8576], ["Ti", 0.9205, 0.5723, 0.9263], ["O", 0.9745, 0.1472, 0.8685], ["O", 0.665, 0.7955, 0.8447], ["N", 0.8452, 0.204, 0.6736], ["Tb", 0.7892, 0.4299, 0.8079], ["O", 0.6751, 0.4752, 0.77], ["Ti", 0.0987, 0.7313, 0.8108], ["O", 0.0266, 0.5648, 0.9597], ["O", 0.4817, 0.9658, 0.8495], ["O", 0.2587, 0.0164, 0.8708], ["Ti", 0.779, 0.7261, 0.826], ["Ti", 0.9975, 0.5488, 0.8672], ["O", 0.8073, 0.8737, 0.7322], ["O", 0.6359, 0.3155, 0.6673], ["Ti", 0.6561, 0.1872, 0.9428], ["Ti", 0.9024, 0.8162, 0.7618], ["N", 0.8986, 0.6306, 0.8867], ["Ti", 0.6667, 0.3342, 0.8869], ["Tb", 0.3944, 0.5963, 0.7112], ["O", 0.1977, 0.1944, 0.8329], ["N", 0.8078, 0.3504, 0.8583], ["Ti", 0.4095, 0.9885, 0.8844], ["Ti", 0.3471, 0.5458, 0.8025], ["Ti", 0.2641, 0.2889, 0.6905], ["Ti", 0.9937, 0.3951, 0.6907], ["O", 0.0368, 0.5389, 0.6673], ["Ti", 0.7638, 0.7405, 0.7003], ["Ti", 0.371, 0.8565, 0.6849], ["Ti", 0.1655, 0.2987, 0.8656], ["Ti", 0.9007, 0.2565, 0.8448], ["Ti", 0.2942, 0.106, 0.8336], ["O", 0.1908, 0.9183, 0.7254], ["Ti", 0.5935, 0.4407, 0.689], ["N", 0.3485, 0.169, 0.7755], ["O", 0.563, 0.9113, 0.79], ["O", 0.3598, 0.6962, 0.6681], ["O", 0.857, 0.6885, 0.9534], ["O", 0.4747, 0.6274, 0.9032], ["O", 0.9256, 0.4906, 0.7623], ["N", 0.3596, 0.7826, 0.7223], ["O", 0.288, 0.1427, 0.6705], ["O", 0.1987, 0.8468, 0.9585], ["Tb", 0.1041, 0.6827, 0.7272], ["N", 0.4359, 0.6488, 0.7651], ["O", 0.3195, 0.3741, 0.7263], ["O", 0.0204, 0.8926, 0.9117], ["O", 0.7573, 0.0487, 0.8362], ["O", 0.7029, 0.8217, 0.9605], ["O", 0.5364, 0.4052, 0.8894], ["O", 0.4786, 0.2518, 0.8376], ["O", 0.4647, 0.4592, 0.9561], ["O", 0.7546, 0.6009, 0.6708], ["O", 0.1998, 0.8494, 0.6707], ["O", 0.352, 0.4655, 0.849], ["Ti", 0.1444, 0.9842, 0.6918], ["O", 0.8194, 0.2136, 0.9594], ["Ti", 0.513, 0.1978, 0.7583], ["Ti", 0.2354, 0.9738, 0.7688], ["N", 0.5285, 0.0221, 0.6729], ["O", 0.3881, 0.7035, 0.8281], ["O", 0.7252, 0.7512, 0.7856], ["O", 0.218, 0.9396, 0.8117], ["N", 0.9272, 0.8704, 0.8507], ["Ti", 0.0341, 0.8257, 0.8766], ["Tb", 0.186, 0.226, 0.7636], ["Tb", 0.2982, 0.617, 0.8757], ["O", 0.1416, 0.332, 0.6713], ["O", 0.7063, 0.1046, 0.7266], ["O", 0.9283, 0.7176, 0.7992], ["N", 0.3454, 0.6793, 0.9569], ["N", 0.4602, 0.4681, 0.7978], ["N", 0.0902, 0.5812, 0.9051], ["Ti", 0.7853, 0.4942, 0.738], ["O", 0.5758, 0.2603, 0.9656], ["Ti", 0.0315, 0.3951, 0.7614], ["O", 0.7697, 0.3904, 0.9224], ["Ti", 0.6808, 0.1869, 0.6937], ["Ti", 0.5612, 0.881, 0.8298], ["Ti", 0.8738, 0.8658, 0.937], ["N", 0.6121, 0.5832, 0.7208], ["N", 0.3598, 0.8261, 0.9045], ["O", 0.0124, 0.5499, 0.821], ["O", 0.8423, 0.3962, 0.7093]]}, "definitions": "The barrier for holes is the channel's valence edge less the insulator's, and that for electrons is the insulator's conduction edge less the channel's. By our own rule, the glass's valence edge passes over one filled level for every 20 anions, which in oxides usually puts it 0.2 to 0.7 eV under the highest, and with nitrogen can put it further. Its conduction edge passes over up to as many empty levels that are spread over fewer than ten atoms.", "run_times": ["r²SCAN and HSE06 on the channel's crystal in our DFT code (4 atoms): 11 s on 16 vCPUs (Intel Xeon).", "melt, quench and vibrations of the glass with PET-MAD, 6 runs (106 atoms): 1,986 to 2,286 s each on 4 vCPUs (AMD EPYC).", "r²SCAN relaxation of the glass in our DFT code, 6 runs (106 atoms): 221 to 423 s each on 16 vCPUs (Intel Xeon).", "levels of the glass in our DFT code, once with HSE06 and twice with dielectric-dependent PBE0, 6 runs (106 atoms): 435 to 721 s each on 16 vCPUs (Intel Xeon).", "melt and quench of the insulator on the channel with PET-MAD, 10 runs (282 atoms): 935 to 2,429 s each on 16 vCPUs (AMD EPYC, Intel Xeon).", "r²SCAN relaxation of the stack in our DFT code, 10 runs (372 atoms): 418 to 1,130 s each on 16 vCPUs (Intel Xeon)."]}